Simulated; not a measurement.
{"formula": "Sc3MgCu2", "space_group": "P4/mmm", "property": "plasma frequency and Fermi velocity", "method": {"name": "r²SCAN", "program": "The DFT code and BoltzTraP2 26.3.1", "known_error": "In our tests on 28 metals, its plasma frequencies missed the measured ones by 13% in the median and were mostly too high, most of all in the magnets Fe and FeSn, at 1.7 and 2.6 times the measured."}, "notes": ["BoltzTraP2 interpolated the bands from 424 irreducible k-points. The sums over the Fermi surface are at 300 K, without spin–orbit coupling. The plasma frequency is Drude's, unscreened. All electrons are taken to have one mean free path λ, which isn't calculated. Correlations that make electrons heavier are left out."], "structure": {"cell": {"a": 3.247, "c": 10.912}, "sites": [["Sc", "1a", 0, 0, 0], ["Sc", "2g", 0, 0, 0.2916], ["Mg", "1d", 0.5, 0.5, 0.5], ["Cu", "2h", 0.5, 0.5, 0.1513]], "relaxed_in": "r²SCAN", "starting_structure": "a calculated one from the Alexandria database"}, "values": {"plasma_frequency_eV": 4.14, "rms_fermi_velocity_1e5_m_per_s": 4.56, "resistivity_times_mean_free_path_1e-16_ohm_m2": 13.4, "lowest_plasma_frequency_eV": 3.66, "highest_plasma_frequency_eV": 4.36, "resistivity_times_mean_free_path_along_best_axis_1e-16_ohm_m2": 12.4, "resistivity_times_mean_free_path_along_worst_axis_1e-16_ohm_m2": 15.8}, "ground_state": {"method": "r²SCAN", "program": "dft", "energy_above_hull_meV_per_atom": 3, "magnetic_order": "none"}, "notes_on_the_results": {"notes": ["The plasma frequency is 4.36 eV in the ab plane and 3.66 along c, with a root mean square of 4.14. On their own k-mesh, these sums have 0.60 states per eV and atom at the Fermi level.", "The resistivity times λ is 12.4 × 10⁻¹⁶ Ω m² in the ab plane and 15.8 along c, with a harmonic mean of 13.4."]}, "run_times": {"this_property": ["r²SCAN single point with band energies, 2 runs (6 atoms, 392 k-points): 12 s (bands at 180 k-points) and 13 s (bands at 72 k-points) on 4 vCPUs (AMD EPYC).", "r²SCAN single point with band energies, 3 runs (6 atoms, 392 k-points): from 8 s (bands at 424 k-points) to 14 s (bands at 320 k-points) on 16 vCPUs (AMD EPYC), summing to 32 s.", "BoltzTraP2, band interpolation and Boltzmann transport, 3 runs (6 atoms, 5 bands): from 6 s (180 irreducible k-points) to 8 s (424 irreducible k-points) on 4 vCPUs (AMD EPYC), summing to 21 s.", "Together these used 12 vCPU-minutes."]}}